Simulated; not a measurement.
{"title": "AsH₂C(CH₃)₃(g) + CH₃* → AsHC(CH₃)₃* + CH₄(g), at a surface Ga atom on GaAs(110)", "sort": "exchange with a surface group", "process": "epitaxy on GaAs from the vapour, or its doping, pretreatment or contamination", "equation": "AsH₂C(CH₃)₃(g) + CH₃* → AsHC(CH₃)₃* + CH₄(g)", "surface": "GaAs(110): unreconstructed, and the face of cleavage rather than the usual one of growth. It is clean but for the reacting site. The site is two bonded surface atoms (Ga and As), of which the first bears CH₃ and the second H. The step takes place at the first of those two atoms. In the equation, * marks a group on the surface.", "molecules": ["tert-butylarsine"], "series": [{"series": "exchange with a surface group, as the reaction changes (crystal: GaAs; face: (110); cover of the other sites: none; other atom's group: H; at a surface Ga atom)", "what_changes": "the reaction", "here": "AsH₂C(CH₃)₃(g) + CH₃* → AsHC(CH₃)₃* + CH₄(g)"}, {"series": "exchange with a surface group, as the crystal changes (reaction: AsH₂C(CH₃)₃(g) + CH₃* → AsHC(CH₃)₃* + CH₄(g); face: (110); cover of the other sites: none; other atom's group: H)", "what_changes": "the crystal", "here": "GaAs, at a surface Ga atom"}, {"series": "exchange with a surface group, as the face changes (reaction: AsH₂C(CH₃)₃(g) + CH₃* → AsHC(CH₃)₃* + CH₄(g); crystal: GaAs; cover of the other sites: none; other atom's group: H; at a surface Ga atom)", "what_changes": "the face", "here": "(110)"}], "method": {"slab": "The slab has 5 atomic layers, and was built at the bulk's r²SCAN+rVV10 lattice constants. Its lowest layer is held, as is the underside's ending of H. The top's reconstruction and cover were chosen, and weren't tested against others. For this record DFT relaxed all but the 24 held atoms of the slab's 77 (Ga₃₀As₃₀CH₁₆), in a periodic cell of 11.98 by 11.30 Å at 90° (1.35 nm²) that is 27.5 Å high.", "dft": "Plane-wave PAW DFT in our DFT code, with a cutoff of 510 eV (around which the plane waves fade out), a 2×2 mesh of k-points shifted from Γ by 0.5 and 0.5 of a step, Gaussian smearing of 0.02 eV and a dipole correction. Each gas is one molecule in a box, at the same cutoff. Structures were converged on r²SCAN+rVV10's own forces, to 0.03 eV/Å unless a doubt says otherwise, by our optimiser, in which a learned potential only chooses the next point. Each energy is then a single point with a search for lower electronic states, magnetic ones included. The values in HSE06-D3(BJ), rev-vdW-DF2, RPBE and ωB97M-V are such single points on r²SCAN+rVV10's structures, and not those methods' own minima or saddles. RPBE has no dispersion term, so can put a state that dispersion binds, as it does a large adsorbed molecule, far too high.", "search": "Paths were searched with the potential PET-MAD (PET-MAD-S 1.6, learned from r²SCAN without spin), with D3(BJ) added. From 3 choices of reacting atoms it relaxed 112 poses with the bonds half made, tried to climb from 16 of them to saddles, and drove the bonds from 10 other starts, and found 24 paths, repeats included. A first search, which drew the gas to the group's own site, gave a higher path. This one drew it to the bare atoms beside that site. 3 of the lowest paths were then tried in DFT. The record gives one that runs downhill from the gas if there is one, and otherwise the lowest, preferring those without side reactions. Each saddle has a negative curvature in DFT, and was followed down on both sides. A lower path, or another reaction altogether, may exist. Any barrier between the gas and the path's start wasn't searched for in DFT.", "zero_point_terms": "They are harmonic, from the vibrations of 16 atoms at and around the reacting bonds, with all the others held. Each is for r²SCAN+rVV10's own states, and needn't suit a method whose value is between others. None is given for a value whose free molecule isn't wholly among those atoms.", "warnings": "The optimiser's points go through the program's interface for dynamics, which can warn of a trajectory's energy whenever the search jumps to an unrelated structure. A real change of electronic state at a given structure shows against its single point, and is then listed as a doubt."}, "known_errors": ["This sort of step hasn't been checked against measurements. Where 17 of our saddles' energies from the gas were set against experiments, mostly for small molecules on silicon and metals, r²SCAN+rVV10 was off by 0.38 eV on average (70% of their mean size), and too low in 16. On the same structures the error was 0.30 eV (55%) in rev-vdW-DF2, 0.28 eV (51%) in RPBE.", "In 94 random steps of this kind, a second search with two to four times the tries found a path more than 0.1 eV lower, or one with no barrier, in 6, where barriers averaged 1.0 eV. Six slower ones hadn't ended, and neither search can find a mechanism that wasn't among its routes.", "On our structures, mostly of non-metals, VASP's single points repeated 133 of r²SCAN+rVV10's barriers to 0.008 eV on average (1% of their mean size), and 159 reaction energies to 0.012 eV (1%). A finer k-mesh moved such values by under 0.01 eV on average (under 1%), and by 0.17 eV at most.", "Energies are electronic ones, extrapolated to no smearing, with no zero-point, thermal or entropy terms and no spin–orbit coupling. They hold for this slab and coverage, and the slab's size wasn't varied for this case."], "reacting_bonds": {"site_and_mechanism": "the molecule's H atom bonds to the surface group's C atom, and the rest of the molecule stays on the surface", "bonds_to_form": ["H92–C74"], "bonds_to_break": ["As78–H92", "Ga5–C74"], "pairs_that_the_search_drew_together": ["As78–Ga4"]}, "outcome": "One saddle was found on the path.", "values": [{"quantity": "barrier", "definition": "The energy of the saddle less that of the path's start.", "eV": {"r²SCAN+rVV10": 1.21, "HSE06-D3(BJ)": 1.27, "rev-vdW-DF2": 1.16, "RPBE": 1.22, "ωB97M-V": 1.48}, "agreement": "The slab's 4 methods with dispersion span 0.32 eV, or 26% of r²SCAN+rVV10's value.", "zero_point_term_to_add_eV": {"r²SCAN+rVV10": -0.08}}, {"quantity": "saddle's energy from the gas", "definition": "The energy of the saddle less that of the reactants apart. It's negative where the saddle lies below the gas's level.", "eV": {"r²SCAN+rVV10": 0.11, "HSE06-D3(BJ)": -0.09, "rev-vdW-DF2": 0.28, "RPBE": 1.18, "ωB97M-V": 0.34}, "agreement": "The slab's 4 methods with dispersion disagree on the sign, and span 0.43 eV, or 391% of r²SCAN+rVV10's value. RPBE, without dispersion, has the same sign as r²SCAN+rVV10."}, {"quantity": "reverse barrier", "definition": "The energy of the saddle less that of the path's end.", "eV": {"r²SCAN+rVV10": 1.22, "HSE06-D3(BJ)": 1.24, "rev-vdW-DF2": 1.33, "RPBE": 1.48, "ωB97M-V": 1.48}, "agreement": "The slab's 4 methods with dispersion span 0.26 eV, or 21% of r²SCAN+rVV10's value.", "zero_point_term_to_add_eV": {"r²SCAN+rVV10": -0.12}}, {"quantity": "adsorption energy", "definition": "The energy of the path's start less that of the reactants apart. It's negative where the gas binds, before it reacts. Only places near the reacting sites were searched.", "eV": {"r²SCAN+rVV10": -1.1, "HSE06-D3(BJ)": -1.36, "rev-vdW-DF2": -0.88, "RPBE": -0.04, "ωB97M-V": -1.14}, "agreement": "The slab's 4 methods with dispersion agree on the sign, and span 0.48 eV, or 44% of r²SCAN+rVV10's value. RPBE, without dispersion, has the same sign as r²SCAN+rVV10."}, {"quantity": "reaction energy", "definition": "The energy of the products apart less that of the reactants apart. It's negative where the step releases energy. The surface after was relaxed from this path's end, and may not be in its lowest form.", "eV": {"r²SCAN+rVV10": -0.9, "HSE06-D3(BJ)": -1.07, "rev-vdW-DF2": -0.88, "RPBE": -0.51, "ωB97M-V": -0.88}, "agreement": "The slab's 4 methods with dispersion agree on the sign, and span 0.19 eV, or 21% of r²SCAN+rVV10's value. RPBE, without dispersion, has the same sign as r²SCAN+rVV10."}, {"quantity": "reaction energy to the lowest product found", "definition": "The same equation's energy, to the lowest product of a separate search over sites and conformers, which a learned potential proposed and DFT relaxed. This case's series take this value. In it Ga4 is bonded to As78, As1, As16 and As2; Ga5 is bonded to As3, As17 and As2; As78 is bonded to H93, C79 and Ga4.", "eV": {"r²SCAN+rVV10": -0.98, "HSE06-D3(BJ)": -1.16, "rev-vdW-DF2": -0.98, "RPBE": -0.61, "ωB97M-V": -0.96}, "agreement": "The slab's 4 methods with dispersion agree on the sign, and span 0.20 eV, or 20% of r²SCAN+rVV10's value. RPBE, without dispersion, has the same sign as r²SCAN+rVV10."}, {"quantity": "reaction energy before anything leaves", "definition": "The energy of the path's end less that of the reactants apart.", "eV": {"r²SCAN+rVV10": -1.11, "HSE06-D3(BJ)": -1.33, "rev-vdW-DF2": -1.05, "RPBE": -0.31, "ωB97M-V": -1.14}, "agreement": "The slab's 4 methods with dispersion agree on the sign, and span 0.28 eV, or 25% of r²SCAN+rVV10's value. RPBE, without dispersion, has the same sign as r²SCAN+rVV10."}, {"quantity": "desorption energy of what leaves", "definition": "The energy of the products apart less that of the path's end. It includes the surface's relaxation afterwards, and no barrier to it was searched for.", "eV": {"r²SCAN+rVV10": 0.21, "HSE06-D3(BJ)": 0.26, "rev-vdW-DF2": 0.16, "RPBE": -0.21, "ωB97M-V": 0.26}, "agreement": "The slab's 4 methods with dispersion agree on the sign, and span 0.10 eV, or 48% of r²SCAN+rVV10's value. RPBE, without dispersion, has the opposite sign to r²SCAN+rVV10.", "zero_point_term_to_add_eV": {"r²SCAN+rVV10": -0.03}}], "rate_constants": {"about": "log₁₀ of rates in s⁻¹ over one saddle at one site, by harmonic transition-state theory. Each takes its method's energies, and r²SCAN+rVV10's quantum vibrations of the atoms that the zero-point terms cover, with those under 50 cm⁻¹ raised to that. The spread is that of the methods with dispersion. It isn't the whole error, since tunnelling, other paths, anharmonic motion and the other atoms' entropy are left out. None is given where a barrier is too low for the theory, or from a molecule that the method binds by under 3kT. They haven't been checked against measurements, and aren't rates of growth or etching.", "tables": [{"of": "From the path's start over the saddle. The molecule can desorb instead, so this doesn't rank gases by how readily they react.", "rates": [{"celsius": 400, "log10_per_second": {"r²SCAN+rVV10": 3.8, "HSE06-D3(BJ)": 3.3, "rev-vdW-DF2": 4.1, "RPBE": null, "ωB97M-V": 1.7}, "spread_in_decades": 2.4}, {"celsius": 550, "log10_per_second": {"r²SCAN+rVV10": 5.3, "HSE06-D3(BJ)": 4.9, "rev-vdW-DF2": 5.6, "RPBE": null, "ωB97M-V": 3.7}, "spread_in_decades": 1.9}, {"celsius": 700, "log10_per_second": {"r²SCAN+rVV10": 6.4, "HSE06-D3(BJ)": 6.1, "rev-vdW-DF2": 6.7, "RPBE": null, "ωB97M-V": 5.0}, "spread_in_decades": 1.7}]}, {"of": "Backwards from the path's end over the saddle. The molecule can desorb instead, so this doesn't rank gases by how readily they react.", "rates": [{"celsius": 400, "log10_per_second": {"r²SCAN+rVV10": 2.4, "HSE06-D3(BJ)": 2.2, "rev-vdW-DF2": null, "RPBE": null, "ωB97M-V": 0.4}}, {"celsius": 550, "log10_per_second": {"r²SCAN+rVV10": null, "HSE06-D3(BJ)": 3.7, "rev-vdW-DF2": null, "RPBE": null, "ωB97M-V": 2.3}}]}]}, "states": {"about": "All of these are r²SCAN+rVV10's, unless a key names another method. An atom's number is its place in the cell, and a bonded neighbour is any atom within about 1.3 times the sum of the covalent radii, which at a saddle can be a mere contact. Energies count from the surface before the step, with any arriving gas far away. An imaginary wavenumber is from DFT's curvature along a direction that the optimiser's model gave, so its size is a lower limit. Stiff vibrations are the harmonic ones above 1300 cm⁻¹, of the atoms around the reacting bonds alone. A slab's gap and edges are those of the whole thin slab at its k-points, surface states and underside included, so they aren't the material's own. Those points omit Γ, so they can overstate even the slab's gap, and serve only to compare states. Where a molecule has no bound empty level, its LUMO is a state of its box. The dipole is the whole cell's, and is positive where its positive end is on top.", "in_order": [{"state": "the surface before the step", "is": "a minimum", "lengths_Å": {"Ga5–C74": 1.97}, "stiff_vibrations_per_cm": [1444, 1448, 2183, 3023, 3111, 3118], "bonded_neighbours_Å": {"Ga4": "As1 2.37, As16 2.39, As2 2.43", "Ga5": "C74 1.97, As3 2.45, As17 2.48, As2 2.56", "C74": "H75 1.09, H77 1.09, H76 1.09, Ga5 1.97"}, "bader_charges_e": {"Ga4": 0.69, "Ga5": 0.94, "C74": -0.4}, "gap_eV": {"r²SCAN+rVV10": 1.79, "HSE06-D3(BJ)": 2.18}, "band_edges_from_the_vacuum_eV": {"r²SCAN+rVV10": {"highest_filled": -5.36, "lowest_empty": -3.57}, "HSE06-D3(BJ)": {"highest_filled": -5.55, "lowest_empty": -3.36}}, "dipole_e_Å": -0.03}, {"state": "the arriving gas", "is": "a molecule of AsC₄H₁₁", "lengths_Å": {"As78–H92": 1.52}, "stiff_vibrations_per_cm": [2159, 2173], "bonded_neighbours_Å": {"As78": "H93 1.52, H92 1.52, C79 2.01", "H92": "As78 1.52"}, "bader_charges_e": {"As78": 0.73, "H92": -0.27}, "homo_lumo_gap_eV": {"r²SCAN+rVV10": 5.76, "HSE06-D3(BJ)": 5.99}}, {"state": "the path's start", "is": "a minimum", "energy_eV": -1.1, "lengths_Å": {"H92–C74": 4.26, "As78–H92": 1.5, "Ga5–C74": 1.97, "As78–Ga4": 2.58}, "stiff_vibrations_per_cm": [1440, 1448, 2166, 2219, 2248, 3013, 3102, 3109], "bonded_neighbours_Å": {"Ga4": "As1 2.41, As16 2.43, As2 2.47, As78 2.58", "Ga5": "C74 1.97, As3 2.45, As17 2.47, As2 2.54", "C74": "H75 1.09, H77 1.09, H76 1.09, Ga5 1.97", "As78": "H92 1.50, H93 1.51, C79 2.00, Ga4 2.58", "H92": "As78 1.50"}, "bader_charges_e": {"Ga4": 0.73, "Ga5": 0.94, "C74": -0.39, "As78": 0.7, "H92": -0.2, "sum over the atoms from the gas": 0.18}, "gap_eV": {"r²SCAN+rVV10": 1.81, "HSE06-D3(BJ)": 2.21}, "dipole_e_Å": 0.61}, {"state": "the saddle", "is": "a saddle", "energy_eV": 0.11, "lengths_Å": {"H92–C74": 1.43, "As78–H92": 1.84, "Ga5–C74": 2.16, "As78–Ga4": 2.47}, "angles_deg": {"As78–H92–C74": 162, "Ga5–C74–H92": 78}, "imaginary_wavenumber_per_cm": 1142, "stiff_vibrations_per_cm": [1333, 1430, 1474, 2176, 2186, 2910, 3027, 3117], "bonded_neighbours_Å": {"Ga4": "As1 2.43, As16 2.44, As78 2.47, As2 2.52", "Ga5": "C74 2.16, As3 2.44, As17 2.45, As2 2.48", "C74": "H76 1.09, H75 1.09, H77 1.11, Ga5 2.16", "As78": "H93 1.52, H92 1.84, C79 2.02, Ga4 2.47", "H92": "As78 1.84"}, "bader_charges_e": {"Ga4": 0.73, "Ga5": 0.89, "C74": -0.45, "As78": 0.29, "H92": 0.18}, "gap_eV": {"r²SCAN+rVV10": 1.86, "HSE06-D3(BJ)": 2.26}, "dipole_e_Å": 0.43}, {"state": "the path's end", "is": "a minimum", "energy_eV": -1.11, "lengths_Å": {"H92–C74": 1.09, "As78–H92": 3.44, "Ga5–C74": 3.13, "As78–Ga4": 2.45}, "bonded_neighbours_Å": {"Ga4": "As1 2.45, As78 2.45, As16 2.49, As2 2.57", "Ga5": "As3 2.38, As17 2.40, As2 2.43", "C74": "H77 1.09, H76 1.09, H75 1.09, H92 1.09", "As78": "H93 1.53, C79 2.04, Ga4 2.45", "H92": "C74 1.09"}, "bader_charges_e": {"Ga4": 0.7, "Ga5": 0.72, "C74": -0.02, "As78": 0.27, "H92": -0.03}, "gap_eV": {"r²SCAN+rVV10": 1.78, "HSE06-D3(BJ)": 2.18}, "dipole_e_Å": 0.1}, {"state": "the surface after the step", "is": "a minimum", "lengths_Å": {"As78–Ga4": 2.45}, "stiff_vibrations_per_cm": [2119, 2185], "bonded_neighbours_Å": {"Ga4": "As78 2.45, As1 2.46, As16 2.48, As2 2.56", "Ga5": "As3 2.38, As17 2.39, As2 2.42", "As78": "H93 1.53, C79 2.03, Ga4 2.45"}, "bader_charges_e": {"Ga4": 0.7, "Ga5": 0.7, "As78": 0.27}, "gap_eV": {"r²SCAN+rVV10": 1.78, "HSE06-D3(BJ)": 2.18}, "band_edges_from_the_vacuum_eV": {"r²SCAN+rVV10": {"highest_filled": -5.26, "lowest_empty": -3.48}, "HSE06-D3(BJ)": {"highest_filled": -5.48, "lowest_empty": -3.3}}, "dipole_e_Å": 0.02}, {"state": "the leaving gas", "is": "a molecule of CH₄", "lengths_Å": {"H92–C74": 1.09}, "bonded_neighbours_Å": {"C74": "H77 1.09, H75 1.09, H76 1.09, H92 1.09", "H92": "C74 1.09"}, "bader_charges_e": {"C74": 0.02, "H92": -0.01}, "homo_lumo_gap_eV": {"r²SCAN+rVV10": 9.74, "HSE06-D3(BJ)": 10.18}}]}, "structures": {"about": "Positions in Å of the reacting groups and the atoms that hold them, with the vacuum along +z. The slab is periodic in its plane, so two bonded atoms may be printed a cell apart. The minima and saddles are r²SCAN+rVV10's.", "the path's start": "As1 -0.03 1.08 15.46; As2 4.02 1.44 15.14; As3 7.98 1.10 15.50; Ga4 1.83 2.56 15.08; Ga5 6.18 2.76 15.39; As16 1.99 4.17 13.26; As17 6.00 4.11 13.33; C74 6.07 3.79 17.07; H75 5.32 4.58 17.01; H76 5.83 3.12 17.89; H77 7.04 4.26 17.26; As78 1.91 3.91 17.27; C79 0.53 3.75 18.70; C80 -0.85 4.01 18.10; H81 -0.92 5.00 17.63; H82 -1.10 3.25 17.35; H83 -1.60 3.95 18.89; C84 0.62 2.33 19.24; H85 -0.14 2.19 20.02; H86 0.43 1.58 18.46; H87 1.59 2.12 19.69; C88 0.85 4.77 19.78; H89 1.85 4.63 20.19; H90 0.77 5.79 19.40; H91 0.13 4.66 20.60; H92 2.13 5.40 17.18; H93 3.14 3.56 18.07", "the saddle": "As1 -0.02 1.14 15.53; As2 3.98 1.36 15.03; As3 7.97 1.13 15.52; Ga4 1.84 2.67 15.22; Ga5 6.08 2.66 15.23; As16 1.99 4.15 13.29; As17 5.99 4.15 13.30; C74 6.17 3.89 17.01; H75 5.84 4.91 17.19; H76 6.30 3.34 17.94; H77 7.18 4.05 16.60; As78 2.97 3.52 17.24; C79 2.08 4.47 18.79; C80 0.61 4.09 18.78; H81 0.10 4.46 17.88; H82 0.46 3.01 18.85; H83 0.11 4.55 19.65; C84 2.77 3.98 20.06; H85 2.35 4.50 20.92; H86 2.64 2.91 20.20; H87 3.85 4.20 20.04; C88 2.26 5.98 18.64; H89 3.31 6.26 18.61; H90 1.78 6.35 17.73; H91 1.79 6.48 19.50; H92 4.76 3.64 16.87; H93 2.94 2.15 17.90", "the path's end": "As1 -0.02 1.08 15.49; As2 3.93 1.44 15.13; As3 8.01 1.11 15.51; Ga4 1.75 2.77 15.44; Ga5 6.14 2.42 14.84; As16 1.98 4.11 13.35; As17 5.99 4.20 13.24; C74 6.29 3.98 17.55; H75 6.05 4.74 18.29; H76 6.02 3.00 17.93; H77 7.35 4.02 17.30; As78 2.40 3.78 17.57; C79 0.73 4.11 18.71; C80 -0.58 3.78 18.01; H81 -0.69 4.35 17.08; H82 -0.66 2.72 17.79; H83 -1.42 4.06 18.66; C84 0.88 3.26 19.97; H85 0.08 3.52 20.67; H86 0.81 2.20 19.74; H87 1.83 3.45 20.47; C88 0.78 5.59 19.07; H89 1.71 5.84 19.60; H90 0.71 6.23 18.19; H91 -0.06 5.84 19.73; H92 5.68 4.22 16.66; H93 2.59 2.34 18.04"}, "notes_on_the_results": {"doubts": ["In its lowest product the fragment is on a neighbouring Ga atom, and the group's own site is bare, so the reaction energy includes any difference between those sites."]}, "run_times": ["relaxations with the learned potential PET-MAD and D3(BJ) (77 atoms): 30 s on 8 vCPUs (AMD EPYC).", "search for the step's paths with the learned potential PET-MAD and D3(BJ), 2 runs (93 atoms): 873 to 1,575 s each on 16 vCPUs (AMD EPYC, Intel Xeon).", "r²SCAN+rVV10 relaxation in our DFT code, with the learned potential PET-MAD choosing the steps, 12 runs (77 to 93 atoms): 59 to 269 s each on 16 vCPUs (AMD EPYC, Intel Xeon).", "r²SCAN+rVV10 single point in our DFT code, with a search for lower electronic states, 18 runs (77 to 93 atoms): 124 to 383 s each on 16 vCPUs (AMD EPYC, AMD EPYC 9755, Intel Xeon, Intel Xeon 6975P-C).", "r²SCAN+rVV10 relaxation of a molecule in our DFT code, with the learned potential PET-MAD choosing the steps, 3 runs (5 to 16 atoms): 20 to 36 s each on 8 vCPUs (AMD EPYC, Intel Xeon).", "r²SCAN+rVV10 single point of a molecule in our DFT code, with a search for lower electronic states, 3 runs (5 to 16 atoms): 22 to 30 s each on 8 vCPUs (AMD EPYC, AMD EPYC 9755, Intel Xeon).", "r²SCAN+rVV10 search for saddles and their ends in our DFT code, with the learned potential PET-MAD choosing the steps, 2 runs (93 atoms): 961 to 1,943 s each on 16 vCPUs (AMD EPYC, Intel Xeon).", "rev-vdW-DF2 single point of a molecule in our DFT code, with a search for lower electronic states, 3 runs (5 to 16 atoms): 12 to 18 s each on 8 vCPUs (AMD EPYC).", "RPBE single point of a molecule in our DFT code, with a search for lower electronic states, 3 runs (5 to 16 atoms): 8 to 15 s each on 8 vCPUs (AMD EPYC).", "HSE06-D3(BJ) single point of a molecule in our DFT code, with a search for lower electronic states, 3 runs (5 to 16 atoms): 12 to 27 s each on 8 vCPUs (AMD EPYC).", "ωB97M-V single point of a molecule in our DFT code, with a search for lower electronic states, 3 runs (5 to 16 atoms): 36 to 60 s each on 8 vCPUs (AMD EPYC, AMD EPYC 9755).", "rev-vdW-DF2 single point in our DFT code, with a search for lower electronic states, 2 runs (77 to 88 atoms): 162 to 170 s each on 16 vCPUs (AMD EPYC 9755, Intel Xeon).", "RPBE single point in our DFT code, with a search for lower electronic states, 2 runs (77 to 88 atoms): 68 to 109 s each on 16 vCPUs (AMD EPYC, Intel Xeon).", "HSE06-D3(BJ) single point in our DFT code, with a search for lower electronic states (77 atoms): 985 s on 16 vCPUs (AMD EPYC).", "ωB97M-V single point in our DFT code, with a search for lower electronic states (77 atoms): 5,198 s on 16 vCPUs (Intel Xeon).", "rev-vdW-DF2 single points on 4 structures in our DFT code, with a search for lower electronic states, 2 runs (93 atoms): 389 to 680 s each on 16 vCPUs (AMD EPYC, Intel Xeon).", "RPBE single points on 4 structures in our DFT code, with a search for lower electronic states, 2 runs (93 atoms): 616 to 663 s each on 16 vCPUs (AMD EPYC, AMD EPYC 9755).", "HSE06-D3(BJ) single points on 4 structures in our DFT code, with a search for lower electronic states (93 atoms): 5,636 s on 16 vCPUs (Intel Xeon).", "ωB97M-V single points on 4 structures in our DFT code, with a search for lower electronic states (93 atoms): 19,967 s on 16 vCPUs (Intel Xeon).", "r²SCAN+rVV10 force constants by finite differences in our DFT code, 10 runs (77 to 93 atoms): 943 to 5,616 s each on 16 vCPUs (AMD EPYC, Intel Xeon).", "r²SCAN+rVV10 force constants by finite differences in our DFT code, 3 runs (5 to 16 atoms): 55 to 74 s each on 8 vCPUs (AMD EPYC).", "HSE06-D3(BJ) single points on 4 structures in our DFT code, with a search for lower electronic states (93 atoms): 102 s on one H100.", "ωB97M-V single points on 4 structures in our DFT code, with a search for lower electronic states (93 atoms): 275 s on one H100.", "search for the lowest product with the learned potential PET-MAD and D3(BJ) (93 atoms): 435 s on 16 vCPUs (AMD EPYC).", "HSE06-D3(BJ) single point in our DFT code, with a search for lower electronic states (88 atoms): 28 s on one H100.", "ωB97M-V single point in our DFT code, with a search for lower electronic states (88 atoms): 79 s on one H100."]}